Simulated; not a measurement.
{"formula": "Na2Cu2S3", "space_group": "C2/m", "property": "plasma frequency and Fermi velocity", "method": {"name": "r²SCAN", "program": "The DFT code and BoltzTraP2 26.3.1", "known_error": "In our tests on 28 metals, its plasma frequencies missed the measured ones by 13% in the median and were mostly too high, most of all in the magnets Fe and FeSn, at 1.7 and 2.6 times the measured."}, "notes": ["BoltzTraP2 interpolated the bands from 1829 irreducible k-points. The sums over the Fermi surface are at 300 K, without spin–orbit coupling. The plasma frequency is Drude's, unscreened. All electrons are taken to have one mean free path λ, which isn't calculated. Correlations that make electrons heavier are left out."], "values": {"plasma_frequency_eV": 1.93, "rms_fermi_velocity_1e5_m_per_s": 2.08, "resistivity_times_mean_free_path_1e-16_ohm_m2": 29.2, "lowest_plasma_frequency_eV": 1.11, "highest_plasma_frequency_eV": 2.81, "resistivity_times_mean_free_path_along_best_axis_1e-16_ohm_m2": 14.2, "resistivity_times_mean_free_path_along_worst_axis_1e-16_ohm_m2": 78.7}, "structure": {"cell": {"a": 14.978, "b": 3.823, "c": 10.699, "beta": 124.83}, "sites": [["Na", "4i", 0.123, 0, 0.4695], ["Na", "4i", 0.2334, 0, 0.837], ["Cu", "4i", 0.0869, 0, 0.1516], ["Cu", "4i", 0.4664, 0, 0.1921], ["S", "4i", 0.1065, 0, 0.9526], ["S", "4i", 0.3473, 0, 0.7048], ["S", "4i", 0.435, 0, 0.3806]], "relaxed_in": "r²SCAN", "starting_structure": "a calculated one from the Alexandria database"}, "ground_state": {"method": "r²SCAN", "program": "dft", "energy_above_hull_meV_per_atom": 23, "magnetic_order": "none"}, "notes_on_the_results": {"notes": ["The plasma frequency is 2.81 eV along b, 1.44 at 4° from c and 1.11 at 4° from the normal to the bc plane, with a root mean square of 1.93. On their own k-mesh, these sums have 0.60 states per eV and atom at the Fermi level.", "The resistivity times λ is 14.2 × 10⁻¹⁶ Ω m² along b, 50.4 at 3° from c and 78.7 at 3° from the normal to the bc plane, with a harmonic mean of 29.2."]}, "run_times": {"this_property": ["r²SCAN single point with band energies, 8 runs (14 atoms, 200 k-points): from 22 s (bands at 88 k-points) to 54 s (bands at 637 k-points) on 16 vCPUs (Intel Xeon), summing to 4.9 min.", "BoltzTraP2, band interpolation and Boltzmann transport, 4 runs (14 atoms, 8 bands): from 3 s (88 irreducible k-points) to 19 s (1,829 irreducible k-points) on 4 vCPUs (AMD EPYC), summing to 29 s.", "Together these used 81 vCPU-minutes."]}}